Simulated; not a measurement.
{"formula": "Ag2Te2O5", "space_group": "Ima2", "property": "Bader charges", "method": {"name": "r²SCAN+rVV10, with Bader's analysis of the density", "program": "our DFT code", "known_error": "In our tests on over 100 crystals, our DFT code's and VASP's mean charges of an element differed by 0.01 e in the median, and by about 0.3 e at most, in perchlorates, where our DFT code's match a calculation with all the electrons."}, "notes": ["A Bader charge is not an oxidation state: in a salt it's usually smaller, and in an alloy it also counts how the atoms share the space.", "Our own script averages the atoms' charges, and gives any maximum of the density on a bond between two like atoms of a non-metal or metalloid to those atoms.", "The values leave out spin–orbit coupling.", "The remaining notes are on the crystal's structure and ground state.", "r²SCAN+rVV10 puts Cu's and Ag's filled d levels too high, so such a compound's gap is typically 0.8 to 1.5 eV too narrow, and can close."], "caution": "The crystal's structure or ground state is in some doubt; see the notes after the results.", "values": {"mean_charges_e": {"Ag": 0.65, "Te": 2.33, "O": -1.19}, "mean_basin_volumes_Å3": {"Ag": 18.2, "Te": 15.5, "O": 13.0}}, "structure": {"cell": {"a": 12.891, "b": 6.433, "c": 6.397}, "sites": [["Ag", "8c", 0.133, 0.0302, 0], ["Te", "4a", 0, 0, 0.423], ["Te", "4b", 0.25, 0.5212, 0.0549], ["O", "4b", 0.25, 0.1714, 0.3412], ["O", "8c", 0.0674, 0.1677, 0.6191], ["O", "8c", 0.1407, 0.6921, 0.9316]], "relaxed_in": "r²SCAN+rVV10", "starting_structure": "a calculated one from the Alexandria database"}, "ground_state": {"method": "r²SCAN+rVV10", "program": "our DFT code", "energy_above_hull_meV_per_atom": 70, "magnetic_order": "none"}, "notes_on_the_results": {"notes": ["The remaining notes are on the crystal's structure and ground state.", "The crystal's relaxation moved far from the starting structure."]}, "run_times": {"this_property": ["Our DFT code, r²SCAN+rVV10 single point with Bader charges (18 atoms, 128 k-points): 56 s on 4 vCPUs (AMD EPYC)."]}}